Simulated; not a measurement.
{"formula": "Sr3Al2As4", "space_group": "C2/c", "property": "relaxed structure and formation energy", "method": {"name": "r²SCAN+rVV10", "program": "dft", "known_error": "On compounds with a large volume per atom in our tests, it missed measured formation enthalpies by 0.06 eV per atom and volumes by 1.7% on average. Its competing phases and elements may have used any of our builds. Put on one zero, their energies agreed within 0.13 meV per atom in nine of ten, but about one magnetic run in fifty ended in another state."}, "notes": ["A learned potential took the relaxation's first steps, and DFT finished it. No distortion of lower symmetry was looked for, except any that an order of spins or orbitals brings, so the crystal may be unstable against one.", "The hull is built from a list of measured and predicted phases of these elements, in the same method. Most of those were relaxed by a learned potential and then loosely by DFT, which in a few left the potential's cell as it was.", "A label such as Sr1 counts that element's sites, in the structure's order.", "The formation energy is relative to fcc Sr (ferromagnetic in r²SCAN+rVV10, unlike the real metal; the moments lower that metal by about 8 meV per Sr atom), fcc Al and grey As.", "Our list of phases has no other structure of this formula, so none was compared.", "The gap in r²SCAN+rVV10 is typically 20 to 30% too narrow, by our tests."], "values": {"formation_energy_eV_per_atom": -1.171, "energy_above_hull_meV_per_atom": 0, "cohesive_energy_eV_per_atom": 4.01, "band_gap_eV": 1.48, "gap_is_direct": true, "least_direct_gap_eV": 1.48, "density_g_per_cm3": 4.27, "volume_Å3_per_atom": 26.65, "magnetic_order": "none", "dimensions_of_bonding": 3, "is_polar": false, "nearest_neighbours_Å": {"Al–As": 2.46, "Sr–As": 3.06}, "neighbours": {"Sr1": "6 As (2 at 3.07, 2 at 3.10 and 2 at 3.23 Å) [SrAs₆ octahedron, angles 76 to 105°]", "Sr2": "6 As at 3.06 to 3.53 Å and 1 Al at 3.54 Å [SrAs₆ octahedron, uneven bonds, angles 78 to 107°]", "Al": "4 As at 2.46 to 2.53 Å [AlAs₄ tetrahedron, angles 101 to 119°]", "As1": "2 Al at 2.50 and 2.53 Å (76° apart) and 5 Sr at 3.19 to 3.53 Å", "As2": "2 Al at 2.46 and 2.47 Å (120° apart) and 4 Sr (1 at 3.06, 1 at 3.07 and 2 at 3.10 Å)"}, "shortest_distances_of_other_pairs_Å": {"Al–Al": 3.11, "Sr–Sr": 3.82}, "lowest_mixture_of_other_formulas": [{"formula": "Sr3AlAs3", "space_group": "Cmce", "share_of_atoms": 0.778, "formation_energy_eV_per_atom": -1.278, "structure_is_from": "the Materials Project"}, {"formula": "AlAs", "space_group": "F-43m", "share_of_atoms": 0.222, "formation_energy_eV_per_atom": -0.608, "structure_is_from": "the Materials Project"}], "energy_above_that_mixture_meV_per_atom": -42}, "measured": ["Measured: density 4.259 g/cm³ (monoclinic, 200 K, from X-ray cell)."], "structure": {"cell": {"a": 13.5, "b": 10.442, "c": 6.806, "beta": 90.48}, "sites": [["Sr", "4e", 0, 0.0982, 0.25], ["Sr", "8f", 0.1221, 0.3704, 0.5381], ["Al", "8f", 0.205, 0.1234, 0.9189], ["As", "8f", 0.116, 0.3245, 0.0245], ["As", "8f", 0.159, 0.0822, 0.5741]], "relaxed_in": "r²SCAN+rVV10", "before_relaxation": {"source": "a calculated one from the Materials Project", "space_group": "C2/c", "cell": {"a": 13.573, "b": 10.472, "c": 6.844, "beta": 90.56}, "sites": [["Sr", "4e", 0, 0.0982, 0.25], ["Sr", "8f", 0.1224, 0.3706, 0.5383], ["Al", "8f", 0.2049, 0.1232, 0.9185], ["As", "8f", 0.1168, 0.3242, 0.0244], ["As", "8f", 0.1593, 0.0817, 0.5749]]}}, "notes_on_the_results": {"notes": ["Through its 6 As, Sr1 shares faces with 2 Sr, edges with 2 Sr and 4 Al, and corners with 10 Sr (Sr–As–Sr 118 to 149°) and 4 Al. Through its 6 As, Sr2 shares a face with 1 Sr, edges with 6 Sr and 3 Al, and corners with 7 Sr (Sr–As–Sr 118 to 164°) and 6 Al. Through its 4 As, Al shares edges with 5 Sr and 1 Al, and corners with 8 Sr and 2 Al (Al–As–Al 120°).", "The relaxed crystal is itself among the listed phases, one from the Materials Project, and the Materials Project or the COD lists a sample in its space group.", "No moments survive from a start with parallel spins.", "The band gap is direct, at Γ."]}, "run_times": {"relaxation_and_ground_state": ["r²SCAN+rVV10 single point, 2 runs (18 atoms): 9 s (24 k-points, spin-polarised) and 12 s (90 k-points) on 16 vCPUs (AMD EPYC).", "r²SCAN+rVV10 relaxation (18 atoms, 24 k-points, 5 steps): 10 s on 16 vCPUs (AMD EPYC).", "r²SCAN+rVV10 single point with band energies (18 atoms, 24 k-points, bands at 64 k-points): 17 s on 16 vCPUs (AMD EPYC).", "r²SCAN+rVV10 single point with band energies (18 atoms, 24 k-points, bands at 5 k-points): 14 s on 4 vCPUs (AMD EPYC).", "Together these used 14 vCPU-minutes."]}}